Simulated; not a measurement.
{"formula": "Rb3Nb6SBr17", "space_group": "C2/c", "property": "refractive index and optical absorption", "method": {"name": "r²SCAN+rVV10 by independent particles, moved to HSE06's gap, without excitons, local fields, phonons or spin–orbit coupling", "program": "dft", "known_error": "In our tests on 54 crystals with direct gaps over 1.2 eV, it missed the refractive index measured below the gap by 3% on average, while Abbe numbers were about a quarter too high, and absorption near the edge was often only half the measured."}, "notes": ["The onsets share the error of HSE06's gap. We have no test on such crystals, and in our tests on other compounds of early transition metals HSE06 was usually wider than the measured gap, mostly an edge of absorption, by 0.4 to 1.0 eV.", "Coordinates of k are in the reciprocal axes of the conventional cell."], "caution": "The crystal's structure or ground state is in some doubt; see the notes after the results.", "structure": {"cell": {"a": 17.019, "b": 18.803, "c": 9.395, "beta": 90.63}, "sites": [["Rb", "4e", 0, 0.0477, 0.25], ["Rb", "8f", 0.2201, 0.4461, 0.1667], ["Nb", "8f", 0.0173, 0.3206, 0.5176], ["Nb", "8f", 0.0739, 0.187, 0.6403], ["Nb", "8f", 0.129, 0.3236, 0.759], ["S", "4e", 0, 0.7228, 0.25], ["Br", "4e", 0, 0.3852, 0.25], ["Br", "8f", 0.0611, 0.4356, 0.8901], ["Br", "8f", 0.0663, 0.1213, 0.8961], ["Br", "8f", 0.0811, 0.2182, 0.3737], ["Br", "8f", 0.1301, 0.2756, 0.0269], ["Br", "8f", 0.1322, 0.0587, 0.5553], ["Br", "8f", 0.1485, 0.3914, 0.5189], ["Br", "8f", 0.2198, 0.2208, 0.6808], ["Br", "8f", 0.2368, 0.1088, 0.1687]], "relaxed_in": "r²SCAN+rVV10", "starting_structure": "a measured one from the Crystallography Open Database"}, "values": {"refractive_index_at_long_wavelengths": 2.79, "electronic_permittivity": 7.79, "refractive_index_at_589_nm": 2.78, "refractive_index_at_589_nm_by_polarisation": {"at 43° from c": 2.44, "along b": 2.88, "at 43° from a": 3.0}, "birefringence_at_long_wavelengths": 0.373, "birefringence_at_589_nm": 0.564, "abbe_number": null, "onset_of_direct_absorption_at_1_per_μm_eV": 0.85, "onset_above_band_gap_eV": 0.02, "onset_of_direct_absorption_at_10_per_μm_eV": 0.88, "direct_absorption_at_589_nm_per_μm": 2.6, "efficiency_of_an_ideal_solar_cell_0.5_μm_thick_by_direct_absorption_percent": 22.3}, "ground_state": {"method": "r²SCAN+rVV10", "program": "dft", "energy_above_hull_meV_per_atom": 0, "magnetic_order": "none"}, "notes_on_the_results": {"notes": ["Every transition is moved up by 0.29 eV, which makes the least direct gap 0.85 eV, as in HSE06. That is also its band gap, to within 0.02 eV.", "The transition across r²SCAN+rVV10's least direct gap, at a point near k = (0.58, 0, −0.47), is weak: its Kane energy 2|p|²/m is 0.32 eV, as a mean over polarisations. The first transition at that point whose mean Kane energy is 1 eV or more lies 1.58 eV higher. But absorption is strong just above that gap, so the transition across the least direct gap doesn't describe the edge.", "Some polarisation reaches 1 per μm at 0.85 eV, and at 1.10 eV all of them do, a spread of 0.26 eV. The first polarisation lies at 37° from a and the last along b, 90° apart.", "Up to 8 eV, the mean ε₂, smoothed by 0.1 eV, has 5 peaks, of which the lowest in energy and the most prominent are 5.4 at 0.9 eV, 4.4 at 2.4 eV, 5.7 at 3.4 eV and 4.6 at 6.6 eV.", "Light of 589 nm lies above the direct gap, so the index there is the real part of a complex one, which we haven't tested and which can change fast with the wavelength. The mean index doesn't rise from 656 nm to 486, where it is 2.59 and 2.47, so it has no Abbe number.", "Sunlight (AM1.5G) offers 52.8 mA/cm² above the band gap of 0.83 eV, of which a film 500 nm thick on a mirror, with no reflection at its front, absorbs 44.7. With only the radiative loss of a perfect absorber with that gap, a film's efficiency would be 22.3%.", "The remaining notes are on the crystal's structure and ground state.", "At its size, the gap in r²SCAN+rVV10 is typically 20 to 40% too narrow, by our tests, and can be under half the real one."]}, "run_times": {"this_property": ["HSE06 single point with band energies (54 atoms, 4 k-points, bands at 6 k-points): 75 s on 32 vCPUs (AMD EPYC).", "HSE06 single point (54 atoms, 4 k-points): 28 s on 32 vCPUs (Intel Xeon).", "r²SCAN+rVV10 single point with independent-particle optics (54 atoms, 24 k-points, 12-point k-mesh for the optics, 555 bands, k·p interpolation between the k-points): 1.9 min on 16 vCPUs (Intel Xeon).", "r²SCAN+rVV10 single point with independent-particle optics (54 atoms, 24 k-points, 1 k-point for the optics, 142 empty bands): 1.9 min on 16 vCPUs (AMD EPYC).", "Together these used 1.9 vCPU-hours."]}}